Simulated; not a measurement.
{"material": "Cmcm NiB(111) on I4/mcm Ta₂Si(101)", "family": "joints between two conductors", "design": {"substrate": "Ta2Si", "film": "NiB", "fit": 1}, "method": "One abrupt interface between two stoichiometric slabs in vacuum, at 0 K, with the film strained to the substrate. Indices are on the axes of each space group's standard setting. Each crystal was relaxed beforehand in r²SCAN+rVV10 in VASP. The learned potential PET-MAD ranked its faces and endings, and with D3 chose the arrangement, and but for magnetic metals and some other magnets set the film's thinning and inner displacements and each slab's far face, which DFT holds as they are. r²SCAN+rVV10 in our DFT code (PAW, 480 eV, dipole correction) relaxed up to 6 Å on each side of the interface, and the same atoms of each slab alone, for up to three pairs of endings. The values are those of the pair with the highest work of separation less the cost of its two cuts, which is the potential's less what the bare slabs gain in DFT.", "check_against_measurements": {"summary": "The works were compared with published values for 30 pairs. The 6 pairs of solid elements, whose values rest on estimated surface energies, were 0.27 J/m² off (root mean square), but the 24 of a metal on a carbide, nitride or boride, mostly measured as liquid drops and then raised by 28% (the median by which the solid metals' calculated surface energies exceed their liquids' measured surface tensions), were 1.3 J/m² too high on average, and their differences hardly beat predicting none (1.15 against 1.26 J/m²). The work functions of 41 faces, nearly all of elements, were 0.31 eV off, and 0.11 eV too low on average. Works between other compounds, and the distance, are unchecked. About a fifth of the library was added after this comparison: most of its magnets, ordered alloys and semimetals, every crystal of over 24 atoms, and those with Pr, Nd or a noble gas.", "properties": {"work of separation": {"bar": "missed, with an error in a change of 1.18 J/m², against a bar of 0.45 and 1.44 for predicting no change", "least_change_taken_as_resolved": "1.45 J/m²"}, "contact potential": {"bar": "missed, with an error in a change of 0.41 eV, against a bar of 0.30 and 0.82 for predicting no change", "least_change_taken_as_resolved": "0.45 eV"}}}, "warnings": ["Nothing tests how far the two crystals would react in time, or whether this interface could be grown. Other faces, endings or oxygen contents can give very different values."], "caution": "Some of these results are doubtful; see the notes after them.", "substrate": {"formula": "Ta2Si", "space_group": "I4/mcm", "lattice_lengths_A": [6.152, 6.152, 5.042], "face": "(101)", "cells_in_the_ending": 1, "outer_planes_before_relaxing": "Ta, Si at 0.3 Å, Ta at 0.7 Å, Ta at 1.9 Å", "on_the_relaxed_bare_face": "each element's outermost atom lies at a depth of 0.0 Å for Si and 0.1 Å for Ta", "bare_work_function_eV": 4.07}, "film": {"formula": "NiB", "space_group": "Cmcm", "lattice_lengths_A": [2.908, 7.304, 2.959], "face": "(111)", "cells_in_the_ending": 1, "outer_planes_before_relaxing": "NiB, NiB at 0.6 Å, NiB at 2.1 Å, NiB at 2.6 Å", "on_the_relaxed_bare_face": "each element's outermost atom lies at a depth of 0.0 Å for B and 0.2 Å for Ni", "note": "The lattice lengths are the unstrained crystal's, and the bare levels the strained film's.", "bare_work_function_eV": 5.4}, "fit": "3 cells of NiB(111) on 2 of Ta₂Si(101), with [11-2] along [1-1-1], in 48.9 Å² and 108 atoms; the film is strained by +4.6% and −1.0% in the plane and −1.3% along its normal", "values": {"work_of_separation_J_per_m2": 4.42, "shortest_distance_across_A": 2.24, "contact_potential_eV": 1.33}, "standard_errors": {}, "definitions": {"work_of_separation_J_per_m2": "The energy to part the interface into two relaxed slabs, with the film still strained.", "shortest_distance_across_A": "The shortest distance between an atom of the substrate and one of the film.", "contact_potential_eV": "The film's work function less the substrate's, on the bare faces that join."}, "search": ["the learned potential PET-MAD, with D3's dispersion, relaxed 32 placings, and has a work of separation of 4.59 J/m² for this one", "Ta₂Si ends, before relaxing and in one cell of its face, in Ta, Si at 0.3 Å, Ta at 0.7 Å, Ta at 1.9 Å", "NiB ends, before relaxing and in one cell of its face, in NiB, NiB at 0.6 Å, NiB at 2.1 Å, NiB at 2.6 Å"], "other_endings": [], "bonding": "shortest distance across 2.24 Å (Ni–Si, the film's atom first); contacts within 1.17 times their covalent radii and 0.7 Å of both atoms' shortest: Ni–Si 6.1 per nm² at 2.24–2.35 Å, B–Ta 22.5 per nm² at 2.28–2.93 Å, Ni–Ta 22.5 per nm² at 2.55–2.98 Å", "structure": {"cell_A": [[5.028, 0.0, 0.0], [-2.5, 9.733, 0.0], [0.0, 0.0, 35.84]], "symbols": "Ta Si Ta Ta Si Ta Ta Si Ta Ta Si Ta Ta Si Ta Ta Si Ta Ta Si Ta Ta Si Ta Ta Si Ta Ta Si Ta Ta Si Ta Ta Si Ta B Ni Ni B B Ni Ni B B Ni Ni B B Ni Ni B B Ni Ni B B Ni Ni B B Ni Ni B B Ni Ni B B Ni Ni B B Ni Ni B B Ni Ni B B Ni Ni B B Ni Ni B B Ni Ni B B Ni Ni B B Ni Ni B B Ni Ni B B Ni Ni B", "substrate_atoms": 36, "positions_from_the_learned_potential_A": [[-0.79, 4.57, 6.93], [0.52, 0.44, 6.85], [1.89, 2.67, 7.49], [4.34, 2.1, 8.64], [0.67, 4.37, 9.01], [1.89, 0.18, 9.33], [1.89, 2.68, 10.57], [-0.62, 3.39, 10.92], [4.47, 0.78, 11.29], [1.86, 0.17, 12.51], [3.16, 2.42, 12.86], [0.65, 3.16, 13.22], [4.43, 0.76, 14.47], [1.88, 1.51, 14.79], [3.27, 3.73, 15.09], [0.64, 3.14, 16.57], [0.69, 0.53, 16.84], [3.21, 1.29, 16.98], [0.48, 9.44, 6.93], [1.79, 5.3, 6.85], [-1.87, 7.54, 7.49], [0.57, 6.97, 8.64], [1.93, 9.23, 9.01], [3.15, 5.05, 9.33], [-1.87, 7.54, 10.57], [0.65, 8.26, 10.92], [0.7, 5.65, 11.29], [3.12, 5.05, 12.51], [-0.59, 7.29, 12.87], [1.92, 8.0, 13.22], [0.7, 5.64, 14.48], [3.21, 6.35, 14.83], [-0.49, 8.63, 15.11], [1.94, 7.97, 16.49], [1.99, 5.35, 16.75], [-0.56, 5.97, 17.14], [1.99, 2.68, 28.99], [1.1, 7.2, 28.8], [1.07, 4.64, 28.51], [0.29, 2.67, 28.57], [2.7, 4.67, 27.15], [1.88, 2.66, 26.9], [1.88, 6.56, 26.51], [1.04, 4.61, 26.41], [0.95, 3.34, 25.13], [2.67, 4.6, 25.01], [0.09, 5.27, 24.59], [1.8, 6.53, 24.44], [1.7, 5.28, 23.17], [0.89, 3.3, 23.03], [3.37, 3.98, 22.61], [0.03, 5.23, 22.47], [-0.07, 3.98, 21.12], [1.62, 5.22, 21.14], [1.59, 2.71, 20.64], [3.23, 3.92, 20.46], [0.93, 7.26, 18.4], [-0.3, 4.04, 19.08], [2.13, 4.5, 18.82], [3.4, 3.64, 17.43], [-0.52, 5.92, 28.99], [1.09, 0.71, 28.8], [-1.44, 7.88, 28.51], [2.81, 5.91, 28.57], [0.19, 7.91, 27.15], [-0.62, 5.91, 26.9], [1.87, 0.07, 26.51], [-1.46, 7.85, 26.41], [-1.56, 6.58, 25.13], [0.16, 7.84, 25.01], [2.61, 8.51, 24.59], [1.79, 0.04, 24.44], [-0.81, 8.53, 23.17], [-1.62, 6.55, 23.03], [0.83, 7.22, 22.59], [2.57, 8.46, 22.46], [2.43, 7.18, 21.18], [-0.86, 8.5, 21.0], [-0.97, 5.85, 20.77], [0.92, 7.11, 20.28], [-1.83, 9.36, 19.17], [2.73, 7.44, 19.15], [-0.5, 8.62, 17.76], [-0.41, 6.91, 19.24], [2.0, 9.17, 28.99], [3.61, 3.96, 28.8], [3.58, 1.39, 28.51], [0.3, 9.16, 28.57], [0.18, 1.42, 27.15], [1.89, 9.15, 26.9], [-0.63, 3.32, 26.51], [3.55, 1.37, 26.41], [3.46, 0.09, 25.13], [0.15, 1.35, 25.01], [2.6, 2.02, 24.59], [-0.72, 3.29, 24.44], [4.21, 2.04, 23.17], [3.4, 0.06, 23.03], [0.82, 0.72, 22.65], [2.52, 2.02, 22.49], [2.44, 0.73, 21.31], [4.13, 2.03, 21.12], [1.67, 9.19, 20.73], [0.79, 0.75, 20.57], [3.11, 2.7, 18.99], [2.48, 0.72, 19.35], [-0.02, 1.52, 18.86], [1.43, 9.21, 18.5]], "relaxed_positions_A": [[-0.79, 4.57, 6.93], [0.52, 0.44, 6.85], [1.89, 2.67, 7.49], [4.34, 2.1, 8.64], [0.67, 4.37, 9.01], [1.89, 0.18, 9.33], [1.89, 2.68, 10.57], [-0.62, 3.39, 10.92], [4.47, 0.78, 11.29], [1.89, 0.17, 12.55], [3.16, 2.42, 12.88], [0.65, 3.13, 13.21], [4.39, 0.78, 14.52], [1.84, 1.5, 14.84], [3.22, 3.72, 15.13], [0.63, 3.13, 16.63], [0.65, 0.51, 16.9], [3.19, 1.28, 17.02], [0.48, 9.44, 6.93], [1.79, 5.3, 6.85], [-1.87, 7.54, 7.49], [0.57, 6.97, 8.64], [1.93, 9.23, 9.01], [3.15, 5.05, 9.33], [-1.87, 7.54, 10.57], [0.65, 8.26, 10.92], [0.7, 5.65, 11.29], [3.16, 5.04, 12.55], [-0.59, 7.29, 12.89], [1.92, 7.96, 13.22], [0.65, 5.65, 14.53], [3.17, 6.33, 14.86], [-0.56, 8.62, 15.13], [1.9, 7.97, 16.5], [1.89, 5.37, 16.83], [-0.63, 5.98, 17.17], [1.97, 2.68, 29.05], [1.07, 7.2, 28.86], [1.05, 4.64, 28.58], [0.26, 2.67, 28.63], [2.67, 4.66, 27.21], [1.86, 2.66, 26.96], [1.86, 6.56, 26.58], [1.02, 4.61, 26.47], [0.93, 3.34, 25.2], [2.64, 4.59, 25.08], [0.07, 5.26, 24.65], [1.77, 6.53, 24.5], [1.68, 5.28, 23.24], [0.86, 3.3, 23.09], [3.33, 3.98, 22.66], [0.0, 5.23, 22.53], [-0.07, 3.96, 21.18], [1.59, 5.21, 21.19], [1.57, 2.72, 20.64], [3.27, 3.9, 20.51], [0.94, 7.18, 18.41], [-0.25, 4.02, 19.1], [2.25, 4.61, 18.9], [3.39, 3.63, 17.48], [-0.54, 5.92, 29.05], [1.06, 0.71, 28.86], [-1.46, 7.88, 28.58], [2.78, 5.91, 28.63], [0.16, 7.91, 27.21], [-0.65, 5.9, 26.96], [1.85, 0.07, 26.58], [-1.49, 7.85, 26.47], [-1.58, 6.58, 25.2], [0.13, 7.84, 25.08], [2.59, 8.51, 24.65], [1.76, 0.04, 24.5], [-0.83, 8.52, 23.24], [-1.65, 6.54, 23.09], [0.82, 7.22, 22.64], [2.56, 8.46, 22.51], [2.42, 7.18, 21.23], [-0.86, 8.46, 21.05], [-0.99, 5.84, 20.81], [0.93, 7.1, 20.3], [-1.79, 9.35, 19.24], [2.73, 7.42, 19.17], [-0.51, 8.6, 17.81], [-0.4, 6.87, 19.27], [1.98, 9.16, 29.05], [3.58, 3.96, 28.86], [3.55, 1.39, 28.58], [0.27, 9.16, 28.63], [0.15, 1.42, 27.21], [1.87, 9.15, 26.96], [-0.66, 3.31, 26.58], [3.53, 1.36, 26.47], [3.44, 0.09, 25.2], [0.12, 1.35, 25.08], [2.58, 2.02, 24.65], [-0.75, 3.28, 24.5], [4.19, 2.03, 23.24], [3.37, 0.06, 23.09], [0.79, 0.73, 22.71], [2.5, 2.02, 22.55], [2.43, 0.72, 21.36], [4.12, 2.01, 21.18], [1.67, 9.17, 20.76], [0.79, 0.77, 20.63], [3.12, 2.71, 19.0], [2.46, 0.71, 19.39], [-0.05, 1.48, 18.92], [1.47, 9.24, 18.51]], "largest_force_eV_per_A": 0.068}, "notes_on_the_results": {"warnings": ["The joined cell has rearranged, moving an atom of B in NiB by 2.4 Å, and another search could end elsewhere."]}, "run_times": ["structure search with the learned potential PET-MAD and D3 (108 atoms): 309 s on 16 vCPUs (AMD EPYC).", "r²SCAN+rVV10 relaxation of a slab in our DFT code, 3 runs (36 to 108 atoms): 30 to 444 s each on 16 vCPUs (AMD EPYC, Intel Xeon).", "r²SCAN+rVV10 single point of a slab in our DFT code, 3 runs (36 to 108 atoms): 48 to 310 s each on 16 vCPUs (AMD EPYC, Intel Xeon)."]}